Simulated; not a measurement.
{"formula": "Cd2ZnTeO6", "space_group": "R3", "property": "refractive index and optical absorption", "method": {"name": "r²SCAN by independent particles, moved to HSE06's gap, without excitons, local fields, phonons or spin–orbit coupling", "program": "dft", "known_error": "In our tests on 54 crystals with direct gaps over 1.2 eV, it missed the refractive index measured below the gap by 3% on average, while Abbe numbers were about a quarter too high, and absorption near the edge was often only half the measured."}, "notes": ["If p, d or f levels of Te form a band edge, spin–orbit coupling mixes them, which can brighten a weak or forbidden transition, though not one that parity forbids, and can shrink the spread between polarisations.", "The onsets share the error of HSE06's gap. In our tests on 31 oxides and halides of Zn, Cd, Ga, In, Ge, Sn or Sb, HSE06's gap was nearly always narrower than the measured one, by 0.55 eV on average.", "The remaining notes are on the crystal's structure and ground state.", "The gap of an oxide of Zn, Cd, In or tetravalent Sn in r²SCAN is often half the real one."], "values": {"refractive_index_at_long_wavelengths": 2.03, "electronic_permittivity": 4.11, "refractive_index_at_589_nm": 2.08, "refractive_index_at_589_nm_by_polarisation": {"across c": 2.09, "along c": 2.06}, "birefringence_at_long_wavelengths": 0.036, "birefringence_at_589_nm": 0.036, "abbe_number": null, "onset_of_direct_absorption_at_1_per_μm_eV": 3.48, "onset_above_band_gap_eV": 0.83, "onset_of_direct_absorption_at_10_per_μm_eV": 4.18, "direct_absorption_at_589_nm_per_μm": 0, "efficiency_of_an_ideal_solar_cell_0.5_μm_thick_by_direct_absorption_percent": 2.1}, "structure": {"cell": {"a": 5.463, "c": 13.678}, "sites": [["Cd", "3a", 0, 0, 0], ["Cd", "3a", 0, 0, 0.497], ["Zn", "3a", 0, 0, 0.2352], ["Te", "3a", 0, 0, 0.7282], ["O", "9b", 0.0102, 0.4049, 0.4706], ["O", "9b", 0.0775, 0.7172, 0.3086]], "relaxed_in": "r²SCAN", "starting_structure": "a calculated one from the Alexandria database"}, "ground_state": {"method": "r²SCAN", "program": "dft", "energy_above_hull_meV_per_atom": 41, "magnetic_order": "none"}, "notes_on_the_results": {"notes": ["Every transition is moved up by 1.07 eV, which makes the least direct gap 2.67 eV, as in HSE06. That is also its band gap, to within 0.02 eV.", "The transition across r²SCAN's least direct gap, at Γ, is weak: its Kane energy 2|p|²/m is 0.01 eV, as a mean over polarisations (0.02 across c and 0.00 along c). That is summed over the 2 transitions within about 0.03 eV of the lowest. The first transition at that point whose mean Kane energy is 1 eV or more lies 0.85 eV higher.", "Direct absorption that is under 1 per μm, but can still matter in a thick piece, begins at the least direct gap of 2.67 eV.", "Some polarisation reaches 1 per μm at 3.42 eV, and at 3.51 eV all of them do, a spread of 0.09 eV. By axis, it is first reached at 3.42 eV across c and 3.51 eV along c.", "The mean index rises by 0.0448 from 656 to 486 nm, for an Abbe number of 24.2, which doesn't count, since the crystal absorbs at or near those wavelengths.", "Sunlight (AM1.5G) offers 4.4 mA/cm² above the band gap of 2.66 eV, of which a film 500 nm thick on a mirror, with no reflection at its front, absorbs 1.0. With only the radiative loss of a perfect absorber with that gap, a film's efficiency would be 2.1%."]}, "run_times": {"this_property": ["HSE06 single point with band energies (10 atoms, 98 k-points, bands at 3 k-points): 29 s on 16 vCPUs (Intel Xeon).", "r²SCAN single point with independent-particle optics (10 atoms, 5×5×5 k-mesh, 80 bands, k·p interpolation between the k-points): 37 s on 4 vCPUs (Intel Xeon).", "r²SCAN single point with independent-particle optics (10 atoms, 5×5×5 k-mesh, 1 k-point for the optics, 15 empty bands): 16 s on 4 vCPUs (Intel Xeon).", "Together these used 11 vCPU-minutes."]}}